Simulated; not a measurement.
{"formula": "Ag7TaS6", "space_group": "Pc", "property": "point defect", "of": {"defect": "Ti on Ta's site"}, "method": {"name": "HSE06 supercell at one k-point, with the atoms held where r²SCAN left them after a search in PBEsol, and corrected for its size", "program": "VASP 6.6.1, with our DFT code for the band gap and the permittivities, and pydefect 0.10.1 for the correction"}, "notes": ["Where Ti has a partly filled d or f shell, its levels are less sure, since its structures and spins come from semilocal functionals, and a hybrid too can misplace such a shell.", "Only the nearest neighbours are listed, so longer bonds may be left out.", "The remaining notes are on the crystal's structure and ground state.", "r²SCAN puts Cu's and Ag's filled d levels too high, so such a compound's gap is typically 0.6 to 1.1 eV too narrow, and can close."], "caution": "Some of these results are doubtful; see the notes after them.", "values": {"host_band_gap_eV": 1.69, "stable_charges": [0, -1], "transition_levels": [{"charges": "0/-1", "above_valence_band_eV": null, "below_conduction_band_eV": null}]}, "structure": {"cell": {"a": 7.75, "b": 7.264, "c": 13.249, "beta": 126.58}, "sites": [["Ag", "2a", 0, 0.0147, 0], ["Ag", "2a", 0.0302, 0.4277, 0.9606], ["Ag", "2a", 0.2802, 0.4695, 0.7588], ["Ag", "2a", 0.4436, 0.1406, 0.9361], ["Ag", "2a", 0.6183, 0.2134, 0.7972], ["Ag", "2a", 0.8293, 0.344, 0.5662], ["Ag", "2a", 0.9599, 0.0347, 0.1987], ["Ta", "2a", 0.5727, 0.2479, 0.2615], ["S", "2a", 0.4624, 0.2341, 0.3892], ["S", "2a", 0.4212, 0.0115, 0.1198], ["S", "2a", 0.443, 0.4931, 0.6381], ["S", "2a", 0.8188, 0.273, 0.0325], ["S", "2a", 0.9391, 0.2471, 0.3629], ["S", "2a", 1.0669, 0.2691, 0.7964]], "relaxed_in": "r²SCAN", "starting_structure": "a measured one from the Crystallography Open Database"}, "ground_state": {"method": "r²SCAN", "program": "our DFT code", "energy_above_hull_meV_per_atom": 8, "magnetic_order": "none"}, "notes_on_the_results": {"notes": ["Charges from +3 to −1 were calculated, in a supercell of 56 atoms whose images lie 10.6 Å apart. There, at one mean-value k-point, away from Γ, VASP relaxed 15 defect structures with PBEsol, and then, with r²SCAN, the best at each charge that the defect held. A relaxation stops, often at its first step in the second functional, once it is predicted to gain under 4 meV more in the first or 8 meV in the second, and that gain is counted. One that runs out of steps may have up to 50 meV left. The size correction (after Kumagai and Oba) uses a static permittivity taken as 12.2 to 17.5 by axis. In our DFT code's perturbation theory with r²SCAN a polar vibration is too near zero in frequency to fix the permittivity, and that vibration is taken as real and very soft.", "VASP then ran HSE06 on three of the defect's structures and on the perfect cell, with the atoms held. Those are the states that were stable in r²SCAN or might become so, with any other spin that lay lowest in PBEsol but that neither of the two could hold, and the hybrid hasn't tested any other charge. The valence-band top is the perfect cell's highest level, moved by r²SCAN's step from its k-point to the true top, and the gap of 1.7 eV is HSE06's by our DFT code. These values leave out spin–orbit coupling, which hardly changes the ground state's gap.", "A carrier is widely spread in the hybrid. In so small a cell its exchange with itself and the size correction then make its level too deep, so that isn't settled. In our tests such acceptors came out 0.15 to 0.35 eV deeper than measured.", "As the Fermi level rises through the gap, the defect's charge goes from 0 to −1. (0/−1) isn't settled, and came out 0.24 eV above the valence-band top and 1.45 eV below the conduction-band bottom. No positive state was found to be stable in the gap.", "Counting from the valence-band top, the study from r²SCAN's energies, in the same gap, has (0/−1) at 0.09 eV.", "At a charge of −1, it has 4 S at 2.29 Å, where Ta had 4 S at 2.30 Å. At a charge of 0, with one unpaired electron and 46% of the atoms' spin on five S and three Ag, it has 4 S at 2.29 Å, where Ta had 4 S at 2.30 Å.", "At a charge of 0 a carrier has a wide orbital, which in so small a cell gains up to 0.11 eV too much by exchange with itself, so it may be bound that much less.", "The remaining notes are on the crystal's structure and ground state.", "The crystal's relaxation moved far from the starting structure.", "Learned potentials relaxed some other structures of this formula and put them higher, and DFT didn't calculate them, so one may still be lower."], "on_the_method": {"known_error": "Only two deep acceptors' levels were checked, which were 0.06 and 0.13 eV deeper than measured."}}, "run_times": {"this_property": ["Our DFT code, r²SCAN single point (28 atoms, 18 k-points): 32 s on 4 vCPUs (AMD EPYC).", "Our DFT code, HSE06 single point with band energies (28 atoms, 24 k-points, bands at 3 k-points): 7.0 min on 32 vCPUs (AMD EPYC).", "Our DFT code, r²SCAN single point with band energies (28 atoms, 32 k-points, bands at 4 k-points): 16 s on 16 vCPUs (AMD EPYC).", "Our DFT code, r²SCAN DFPT Γ-point phonons, permittivity and Born charges with their ground state (28 atoms, 36 k-points, further k-points of its own for the field's response): 8.7 min on 16 vCPUs (AMD EPYC).", "Our DFT code, r²SCAN DFPT Γ-point phonons with their ground state (28 atoms, 150 k-points): 22 min on 16 vCPUs (AMD EPYC).", "pydefect, finite-size charge corrections, 18 runs: 2 to 4 s each on 4 vCPUs (AMD EPYC), summing to 48 s.", "Its runs, timed or not, include those on the perfect crystal, and the semilocal search for the defect's structures."]}}